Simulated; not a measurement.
{"formula": "BaWS4", "space_group": "I4_1/a", "property": "relaxed structure and formation energy", "method": {"name": "r²SCAN+rVV10", "program": "dft"}, "notes": ["A learned potential took the relaxation's first steps, and DFT finished it. No distortion of lower symmetry was looked for, except any that an order of spins or orbitals brings, so the crystal may be unstable against one.", "The values with spin–orbit coupling rest on a further run, with no atom moved. All the others leave it out.", "The hull is built from a list of measured and predicted phases of these elements, in the same method. Most of those were relaxed by a learned potential and then loosely by DFT, which in a few left the potential's cell as it was.", "In our tests the cohesive energies of 22 transition metals missed by 0.4 eV per atom on average, and a compound carries its elements' errors in proportion.", "The formation energy is relative to bcc Ba, bcc W and orthorhombic S₈.", "Our list of phases has no other structure of this formula, so none was compared.", "The gap in r²SCAN+rVV10 is typically 20 to 30% too narrow, by our tests."], "structure": {"origin_choice": 2, "cell": {"a": 6.47, "c": 16.149}, "sites": [["Ba", "4a", 0, 0.25, 0.125], ["W", "4b", 0, 0.25, 0.625], ["S", "16f", 0.1123, 0.0042, 0.2975]], "relaxed_in": "r²SCAN+rVV10", "before_relaxation": {"source": "a calculated one from the Open Quantum Materials Database", "space_group": "I4_1/a", "origin_choice": 2, "cell": {"a": 6.552, "c": 16.304}, "sites": [["Ba", "4a", 0, 0.25, 0.125], ["W", "4b", 0, 0.25, 0.625], ["S", "16f", 0.1163, 0.0007, 0.2975]]}}, "values": {"formation_energy_eV_per_atom": -1.205, "energy_above_hull_meV_per_atom": 102, "cohesive_energy_eV_per_atom": 5.03, "band_gap_eV": 1.73, "gap_is_direct": false, "least_direct_gap_eV": 1.79, "density_g_per_cm3": 4.42, "volume_Å3_per_atom": 28.17, "magnetic_order": "none", "formation_energy_with_spin_orbit_eV_per_atom": -1.195, "band_gap_with_spin_orbit_eV": 1.73, "least_direct_gap_with_spin_orbit_eV": 1.79, "dimensions_of_bonding": 3, "is_polar": false, "nearest_neighbours_Å": {"W–S": 2.19, "Ba–S": 3.22}, "neighbours": {"Ba": "8 S (4 at 3.22 and 4 at 3.29 Å) [BaS₈ triangular dodecahedron]", "W": "4 S at 2.19 Å [WS₄ tetrahedron]", "S": "1 W at 2.19 Å and 2 Ba at 3.22 and 3.29 Å"}, "lowest_mixture_of_other_formulas": [{"formula": "WS2", "space_group": "P6_3/mmc", "share_of_atoms": 0.5, "formation_energy_eV_per_atom": -0.916, "structure_is_from": "the Materials Project"}, {"formula": "BaS3", "space_group": "P-42_1m", "share_of_atoms": 0.333, "formation_energy_eV_per_atom": -1.321, "structure_is_from": "the Materials Project"}, {"formula": "BaS", "space_group": "Fm-3m", "share_of_atoms": 0.167, "formation_energy_eV_per_atom": -2.448, "structure_is_from": "the Materials Project"}], "energy_above_that_mixture_meV_per_atom": 102}, "notes_on_the_results": {"notes": ["Through its 8 S, Ba shares edges with 4 Ba, and corners with 8 W. Through its 4 S, W shares corners with 8 Ba.", "No moments survive from a start with parallel spins.", "The band gap is indirect, from a point near k = (0.1, 0.19, 0) to Γ. At their nearest, the two edges' k-points lie 0.21 Å⁻¹ apart. The least direct gap lies at a point near k = (0.02, 0.09, 0). Here k is in the reciprocal axes of the conventional cell."], "on_the_method": {"known_error": "On compounds with a large volume per atom in our tests, it missed measured formation enthalpies by 0.06 eV per atom and volumes by 1.7% on average. Its competing phases and elements may have used any of our builds. Put on one zero, their energies agreed within 0.13 meV per atom in nine of ten, but about one magnetic run in fifty ended in another state."}}, "run_times": {"relaxation_and_ground_state": ["The learned potential PET-MAD, first guess at the structure, which DFT may not use (12 atoms): 13 s on 4 vCPUs (AMD EPYC).", "r²SCAN+rVV10 single point, 3 runs (12 atoms): from 10 s (3×3×3 k-mesh) to 23 s (32 k-points, spin-polarised) on 4 vCPUs (Intel Xeon), summing to 55 s.", "r²SCAN+rVV10 relaxation (12 atoms, 32 k-points, 5 steps): 22 s on 4 vCPUs (Intel Xeon).", "r²SCAN+rVV10 single point with band energies (12 atoms, 32 k-points, bands at 50 k-points): 6 s on 16 vCPUs (AMD EPYC).", "r²SCAN+rVV10 single point with band energies, 2 runs (12 atoms, 32 k-points): 15 s (bands at 13 k-points) and 21 s (bands at 15 k-points) on 4 vCPUs (Intel Xeon).", "r²SCAN+rVV10+SOC single point with band energies (12 atoms, 3×3×3 k-mesh, bands at 11 k-points): 7 s on 16 vCPUs (AMD EPYC).", "Together these used 12 vCPU-minutes."]}}